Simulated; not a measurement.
{"property": "capture of carriers at a defect's level", "host": "crystalline InGaZnO₄, with Ga and Zn ordered in rows", "formula": "InGaZnO4", "space_group": "P2/m", "defect": "P on a site of O", "symbol": "P_O", "level": "(+7/+6)", "lies_on": "site 4 of O's 4 kinds (3 In and 1 Zn at a mean 2.12 Å in the crystal)", "method": "Every value is calculated by DFT, and not measured, in our plane-wave PAW DFT code. Each is under its method's name: the screened hybrid HSE06; DD-r²SCAN, which is r²SCAN with a share of 1/ε∞ = 0.247 of unscreened exact exchange; the middle-range hybrid HISS; or plain r²SCAN, whose gap is too narrow. The cell has 168 sites, on r²SCAN's lattice, with one mean-value k-point and smooth cutoffs centred on 510 eV (HSE06 and HISS) and 540 eV (DD-r²SCAN and r²SCAN). Each charge's start came from a search of many sites, shapes and spins in r²SCAN and HSE06. HSE06 relaxed those starts. To find two states that a downhill path joins, one charge's structure is then given the other charge and relaxed. Each method relaxed both states at those spins, and followed each along the line through the minima, with closed shells kept unpolarised. Lower electronic states were searched for at both minima's structures, and not at the other points. The points take a looser SCF tolerance than the default, which moved a test's energy by under 0.2 meV. Where the carrier leaves its orbital on the defect, the difference of the two curves is extended as a straight line. Levels have Kumagai and Oba's correction (Phys. Rev. B 89, 195205), and count from that method's own band edges. The ions beyond the cell are added, as a second vibration that a point charge displaces, to the relaxation energies, Huang–Rhys factors, light, barriers and cross-sections. Cross-sections follow Alkauskas, Yan and Van de Walle (Phys. Rev. B 90, 075202), on each method's anharmonic curves. All take HSE06's electron–phonon coupling with the bands within 26 meV of the edge, uncorrected for the cell's charge, and a point charge's Sommerfeld factor at HSE06's harmonic mean mass. That analysis is by our own code. There is no spin–orbit coupling, dispersion term, vibrational entropy or narrowing of the gap by vibrations.", "lab_check": {"result": "This kind missed most of the marks that were set before it was compared with measurements. Only its levels passed. The figures are HSE06's, mostly for Si, Ge and GaN, and no gate oxide or silicon nitride was checked.", "levels": "Passed in HSE06 and DD-r²SCAN, and missed in the other two. 55 of 57 were found, and missed by 0.13 eV on average (10% of the gap), and by up to 0.67. DD-r²SCAN's missed by 0.13, HISS's by 0.18 and r²SCAN's by 0.28. Differences within a host missed by 0.14 eV, which is 90% of their mean size, though those over 0.2 eV had the right sign in 93% of pairs. The only three in oxides (Ga₂O₃ and ZnO) were all about 0.4 eV too shallow (34 to 71% of their depth). HSE06's gaps of GaN and AlN are 8% too narrow, and the other hybrids' 5 to 16% too wide. Oxides' gaps may be further off.", "relaxation_energies": "Missed. 20 were too large by 0.17 eV on average (53% of the measured mean), as an offset and not a factor, and the other hybrids' were larger still. In GaN about 0.07 eV of that comes from how the measured ones are defined. Changes within a host were good to 28%, and those over 0.1 eV had the right sign in 96% of pairs. Ten phonon energies were 37% too low, largely as they leave out the ions beyond the cell.", "light": "Missed. All 16 energies were too low, by 0.45 eV on average (17%; DD-r²SCAN's missed by 12% and HISS's by 11%) and by up to 1.3 in ZnO, though changes over 0.2 eV within a host all had the right sign. Ten widths in GaN were within 11% on average, but their order was unreliable.", "cross_sections": "Missed badly. 30 of 44 got a value. The 16 that release under three times their relaxation energy were off by a median factor of 10, and by up to 10⁵. The other 14 were off by a median factor of about 6,000, and by up to 10¹⁰ or more, nearly all too low, as were all 7 at attractive centres.", "barriers": "Missed. The cross-sections' own had a value for only 11, which missed by 0.02 eV on average, or as much as their size. Of the 16 classical barriers on the curves, 8 were under 0.1 eV, and the rest were 0.12 to 2.3 eV. So a high barrier or a small cross-section here doesn't show that the real capture is slow."}, "known_error": "A random sample, of 69 levels of 25 defects, was repeated in HSE06 in a cell about twice as large, at one k-point. In gaps over 2 eV the levels moved by 0.3% of the gap on average, the relaxation energies by 1.5% of their mean and the barriers by 5% of theirs. In narrower gaps those were 1.3%, 7% and 27%, the last mostly in a few cases. Cross-sections typically moved under twofold, but at worst by over 10⁵ (in Ge). By the later, fuller set of those repeats, about one in nine distances between the minima, and one in seven Huang–Rhys factors, moved by 10% or more. Searching 26 crossings in all coordinates changed their barriers by about 20% of their mean, and lowered 5 by over 0.1 eV. In a small cell, VASP's HSE06 repeated 172 sums of the two relaxation energies to 0.3% of their mean in the wider gaps, and to 0.5% in the narrower. In one more it ended in another electronic state, and was 55% higher. A barrier that rests on an extended curve is rough. Searching 47 defects again, with three times the random moves, found a state that was over 0.1 eV lower at 5 of their 154 stable charges (3%), all in oxides.", "definitions": "Q is the mass-weighted distance along the straight line from the higher charge's minimum (x = 0) to the lower's (x = 1). A charge's relaxation energy is its energy at the other's structure above its own minimum. Its phonon energy is from the cell's curvature along Q about that minimum, and its Huang–Rhys factor counts the phonons in its relaxation. A barrier on the curves is the least classical energy at which the two states meet, with the carrier at its band's edge. Tunnelling or a crossing off the line can make a real activation energy far lower, and a repulsive centre's field adds to it. Marcus's is (released − λ)²/4λ, for the mean relaxation energy λ, where the two are within twofold. A capture is inverted if it releases more than the final charge's relaxation energy. Light's energies are vertical ones, between the level and that band's edge. They're given where they lie in the gap and both charges keep the carrier on the defect, and don't show that it glows. A width is at half height, for a Gaussian. It takes one vibration along the line for all those in the cell, and so is narrower than they would give wherever soft and stiff ones both take part. A cross-section is for direct capture by many phonons alone, into one final structure, and is the coefficient over √(3kT/m), with the density-of-states mass. It leaves out capture through excited or hydrogen-like states, other vibrations, Auger capture and light, so a real one can be far larger. The carrier is taken to be in its band, though many oxides trap holes by themselves. A host's atom between the sites, with an empty site beside it, has sometimes just swung aside by about 1 Å, with its bonds whole. A small v is a vacancy.", "notes_with_values_in_HSE06_unless_they_name_another_method": ["Some of these results are doubtful; see the notes after them."], "band_gap_eV": {"HSE06": 3.02, "DD-r²SCAN": 4.08, "HISS": 4.04, "r²SCAN": 1.79}, "level_above_valence_band_eV": {"HSE06": 0.6, "DD-r²SCAN": 1.16, "HISS": 1.25, "r²SCAN": -0.47}, "distance_between_the_minima_u½Å": {"HSE06": 10.47, "DD-r²SCAN": 9.99, "HISS": 8.62, "r²SCAN": 10.76}, "longest_move_of_an_atom_Å": {"HSE06": 0.71, "DD-r²SCAN": 0.68, "HISS": 0.61, "r²SCAN": 0.72}, "part_of_each_relaxation_energy_from_ions_beyond_the_cell_eV": 0.26, "states": [{"charge": 7, "net_spin_μB": 0, "structure_in_HSE06": "One O lies between the sites, with 1 P at 1.54 Å, 2 In at 2.17 to 2.59 Å and 3 O at 2.47 to 2.60 Å. One In lies between the sites, with 5 O at 1.99 to 2.32 Å, 1 P at 2.64 Å and 2 Ga at 2.87 to 2.94 Å. One P lies between the sites, with 4 O at 1.53 to 1.54 Å and 1 In at 2.64 Å. A 4-fold site of O is empty, 1.05 Å from the O, 3.04 Å from the In and 2.00 Å from the P. A 6-fold site of In is empty, 1.27 Å from the O, 1.16 Å from the In and 1.53 Å from the P. A 4-fold site of O is empty, 2.04 Å from the O, 2.36 Å from the In and 3.13 Å from the P. Of the host's other atoms, these have drawn together: In–O from 3.38 to 2.31 Å and In–O from 3.38 to 2.40 Å. Of the host's other atoms, these have drawn apart: Ga–O from 1.89 to 2.64 Å.", "relaxation_energy_eV": {"HSE06": 1.36, "DD-r²SCAN": 1.45, "HISS": 1.55, "r²SCAN": 1.13}, "phonon_energy_meV": {"HSE06": 11, "DD-r²SCAN": 11, "HISS": 12, "r²SCAN": 10}, "Huang_Rhys_factor": {"HSE06": 110.0, "DD-r²SCAN": 120.0, "HISS": 110.0, "r²SCAN": 87.0}}, {"charge": 6, "net_spin_μB": 1, "structure_in_HSE06": "One In lies between the sites, with 4 O at 2.09 to 2.32 Å, 1 Zn at 2.89 Å and 2 Ga at 3.02 Å. One P lies between the sites, with 4 O at 1.53 to 1.55 Å. A 6-fold site of In is empty, 1.12 Å from the In and 1.64 Å from the P. A 4-fold site of O is empty, 1.64 Å from the In and 3.34 Å from the P. The two empty sites are 2.15 Å apart. Those two atoms are 2.76 Å apart. Of the host's other atoms, these have drawn together: In–O from 3.38 to 2.33 Å and In–O from 3.38 to 2.41 Å. Of the host's other atoms, these have drawn apart: O–Ga from 1.94 to 2.75 Å and Ga–O from 1.89 to 2.61 Å.", "relaxation_is_a_rough_one_from_an_extended_curve_in": "HSE06, DD-r²SCAN, HISS and r²SCAN", "relaxation_energy_eV": {"HSE06": 1.62, "DD-r²SCAN": 1.64, "HISS": 1.63, "r²SCAN": 1.47}, "phonon_energy_meV": {"HSE06": 15, "DD-r²SCAN": 15, "HISS": 16, "r²SCAN": 14}, "Huang_Rhys_factor": {"HSE06": 96.0, "DD-r²SCAN": 94.0, "HISS": 89.0, "r²SCAN": 89.0}}], "electron_capture": {"reaction": "P_O(+7) + e⁻ → P_O(+6)", "centre": "attractive", "energy_released_eV": {"HSE06": 2.42, "DD-r²SCAN": 2.92, "HISS": 2.79, "r²SCAN": 2.26}, "barrier_rests_on_an_extended_curve_in": "HSE06, DD-r²SCAN, HISS and r²SCAN", "barrier_on_the_curves_eV": {"DD-r²SCAN": "0.3 to 0.5, by where the extension begins", "HISS": "0.2 to 0.3, by where the extension begins"}, "Marcus's_barrier_eV": {"HSE06": 0.14, "DD-r²SCAN": 0.3, "HISS": 0.23, "r²SCAN": 0.18}, "doubts_on_the_cross_section": "A value over 1.7e-13 cm² passes what s-wave scattering allows at 300 K, so it only shows that the capture is very fast.", "direct_multiphonon_cross_section_at_300_K_cm²": {"HSE06": 2.9e-13, "r²SCAN": 1.4e-13}, "in_HSE06": {"coupling_eV_per_u½Å": 0.072, "coupling_taken_at": "P_O(+6)", "Sommerfeld_factor_at_300_K": 48.0, "coefficient_at_300_K_cm³_per_s": 6.9e-06, "cross_section_cm²": {"150 K": 1.1e-13, "450 K": 5.7e-13}, "its_activation_energy_near_300_K_eV": 0.04}}, "hole_capture": {"reaction": "P_O(+6) + h⁺ → P_O(+7)", "centre": "repulsive", "energy_released_eV": {"HSE06": 0.6, "DD-r²SCAN": 1.16, "HISS": 1.25, "r²SCAN": -0.47}, "barrier_on_the_curves_eV": {"DD-r²SCAN": 0.02, "HISS": 0.02}, "Marcus's_barrier_eV": {"HSE06": 0.13, "DD-r²SCAN": 0.02, "HISS": 0.02, "r²SCAN": 0.6}, "doubts_on_the_cross_section": "The coupling along the line is very weak, as it is where symmetry forbids it, so other vibrations, or a band just past the edge, may carry the capture. In DD-r²SCAN and HISS the curves cross close to the minimum at which the coupling was taken, where a coupling that is linear in the move vanishes, so the cross-section may be off tenfold or more, mostly by being too small. A point charge overstates the repulsion of so heavy or weakly screened a carrier.", "direct_multiphonon_cross_section_at_300_K_cm²": {"HSE06": "under 1e-24", "DD-r²SCAN": "under 1e-24", "HISS": "under 1e-24", "r²SCAN": "under 1e-24"}, "in_HSE06": {"coupling_eV_per_u½Å": 0.0014, "coupling_taken_at": "P_O(+6)", "Sommerfeld_factor_at_300_K": 9.1e-15}}, "agreement_between_methods": {"the_level_lies": {"in the gap's lower half": "HSE06, DD-r²SCAN and HISS", "outside the gap": "r²SCAN"}, "the_lower_barrier_on_the_curves_is": {"neither, within 0.05 eV or both too high": "HSE06", "the electron's": "r²SCAN"}, "the_electron's_capture_is": {"inverted": "HSE06, DD-r²SCAN, HISS and r²SCAN"}, "the_hole's_capture_is": {"not inverted": "HSE06, DD-r²SCAN, HISS and r²SCAN"}, "range_of_λ_among_the_hybrids_as_percent_of_its_mean": 7}, "atoms_in_HSE06": {"orbital_that_takes_the_carrier": "By Löwdin's projections at x = 0.5 and one k-point, which can make like atoms differ, it has 30% on In1 (mostly p), 9% on In2 (mostly p), 6% on O7 (mostly p) and 6% on O1 (mostly p), and 6% on the half of the atoms that is furthest from the defect.", "bonds_and_near_distances_that_change_most_Å_from_+7_to_+6": ["O9–In5 2.561 → 3.427", "O9–Ga2 3.003 → 2.265", "In1–O4 2.318 → 2.932", "In1–Zn1 3.317 → 2.890", "O1–In4 2.906 → 2.508", "O1–In3 2.588 → 2.812"], "columns": "atom | place at x = 0, in Å from the defect's middle | move to x = 1, in Å | moments at x = 0 and 1, in μB | Bader charges likewise", "nearest_atoms": ["O1 | -0.05 -0.48 0.34 | 0.35 -0.21 0.36 | 0.00 0.07 | -1.52 -1.53", "In1 | 0.71 0.80 -1.24 | -0.64 -0.29 -0.03 | 0.00 0.36 | 1.90 1.44", "P1 | 0.15 0.67 1.34 | 0.28 -0.05 0.12 | 0.00 0.01 | 3.87 3.86", "O2 | -1.07 1.58 1.30 | 0.24 -0.10 0.02 | 0.00 0.01 | -1.52 -1.53", "O3 | 0.39 0.25 2.80 | 0.18 0.07 0.18 | 0.00 0.00 | -1.53 -1.53", "O4 | 1.41 1.44 0.88 | 0.26 -0.02 0.13 | 0.00 0.00 | -1.54 -1.54", "O5 | 2.25 -0.45 -1.44 | -0.26 0.12 0.01 | 0.00 0.02 | -1.28 -1.30", "O6 | 0.28 2.75 -1.39 | 0.02 -0.17 0.05 | 0.00 0.05 | -1.28 -1.29", "O7 | 0.32 0.65 -3.26 | -0.04 0.01 -0.12 | 0.00 0.07 | -1.32 -1.32", "In2 | -3.29 0.59 -0.58 | 0.03 -0.02 -0.02 | 0.00 0.08 | 1.93 1.87", "In3 | -1.52 -2.45 -0.47 | -0.02 0.01 -0.05 | 0.00 0.05 | 1.97 1.92", "Zn1 | -1.43 -0.37 -3.49 | -0.07 -0.02 -0.04 | 0.00 0.04 | 1.31 1.28", "Ga1 | 0.29 -1.61 3.28 | 0.05 0.04 0.03 | 0.00 0.00 | 1.97 1.97", "O8 | -2.88 -1.16 0.45 | 0.01 -0.02 0.02 | 0.00 0.05 | -1.25 -1.25", "In4 | 2.08 -2.35 -0.31 | -0.06 0.10 0.07 | 0.00 0.00 | 1.98 2.00", "In5 | 3.73 0.57 0.04 | -0.12 0.03 -0.28 | 0.00 0.00 | 2.00 2.00", "O9 | 3.65 0.66 2.60 | 0.08 -0.04 0.59 | 0.00 0.00 | -1.31 -1.32", "Ga2 | 3.60 0.62 5.60 | 0.08 0.01 -0.15 | 0.00 0.00 | 1.97 1.99"]}, "curves_in_HSE06": {"columns": "x | Q in u½Å | the cell's energy in eV above its own minimum, of P_O(+7) | of P_O(+6). Brackets mark a point that the curve leaves out, as one charge's electrons are changing their state there or before it, and a dash one that wasn't obtained.", "points": ["-0.87 | -9.09 | 2.693 | (4.060)", "-0.71 | -7.44 | 1.476 | (2.855)", "-0.53 | -5.55 | 0.664 | (2.042)", "-0.35 | -3.62 | 0.231 | (1.586)", "0.00 | 0.00 | 0.000 | (1.168)", "0.17 | 1.74 | 0.034 | (0.981)", "0.33 | 3.49 | 0.126 | 0.750", "0.50 | 5.23 | 0.268 | 0.492", "0.67 | 6.98 | 0.469 | 0.250", "0.83 | 8.72 | 0.741 | 0.070", "1.00 | 10.47 | 1.102 | 0.000", "1.24 | 12.99 | 1.831 | 0.190", "1.42 | 14.85 | 2.578 | 0.638", "1.60 | 16.69 | (3.570) | 1.450", "1.76 | 18.40 | (4.864) | 2.672"]}, "host_crystal": {"primitive_cell_Å": ["6.6346 0.0248 0.0275", "-1.6479 2.8543 0.0000", "1.6985 0.9806 8.6074"], "supercell_matrix": [[-2, -3, 1], [0, 3, -1], [-1, -3, -1]], "nearest_image_Å": 13.2, "means_over_directions_in_r²SCAN": {"optical_permittivity": 4.05, "static_permittivity": 11.9, "mean_longitudinal_optical_phonon_meV": 70}, "masses_of_one_band_and_valley_in_HSE06": {"electron": {"density_of_states": 0.25, "harmonic_mean": 0.25}, "hole": {"density_of_states": 2.1, "harmonic_mean": 1.7}}}, "notes_on_the_results": {"notes_with_values_in_HSE06_unless_they_name_another_method": ["This P_O(+7) lies 0.78 eV above the lowest that was found at that charge, and so is metastable. The level between the two charges' lowest states is at 1.38 eV from the valence band's edge.", "In P_O(+7), P has left its site.", "In P_O(+6), P has left its site.", "P_O(+6) is never the lowest charge (a negative U), by at least 0.52 eV: +7 and +5 are equal at 0.86 eV from the valence band's edge.", "In HSE06, DD-r²SCAN, HISS and r²SCAN the charge correction of P_O(+7) is large or fits poorly, so the level is less sure.", "In HSE06, DD-r²SCAN, HISS and r²SCAN the charge correction of P_O(+6) is large or fits poorly, so the level is less sure.", "In HSE06, DD-r²SCAN, HISS and r²SCAN an atom moves by over 0.6 Å, so one straight vibration describes the change only roughly.", "In r²SCAN the level lies outside the gap, so one of the two charges would give up its carrier to a band."]}, "run_times": ["HSE06 relaxation and search for lower electronic states in our DFT code, 4 runs (168 atoms): 27 to 30 s each on one H100.", "HSE06 in our DFT code: both charges' relaxations, the points of both curves, and the searches for lower electronic states (168 atoms): 227 s on one H100.", "HSE06 relaxation of the perfect supercell, and band edges in the primitive cell, in our DFT code (168 atoms): 20 s on one H200.", "HSE06 electron–phonon couplings with the band edges in our DFT code (168 atoms): 156 s on one H100.", "DD-r²SCAN in our DFT code: both charges' relaxations, the points of both curves, and the searches for lower electronic states (168 atoms): 380 s on one H100.", "DD-r²SCAN relaxation of the perfect supercell, and band edges in the primitive cell, in our DFT code (168 atoms): 27 s on one H200.", "HISS in our DFT code: both charges' relaxations, the points of both curves, and the searches for lower electronic states (168 atoms): 439 s on one H100.", "HISS relaxation of the perfect supercell, and band edges in the primitive cell, in our DFT code (168 atoms): 41 s on one H200.", "r²SCAN in our DFT code: both charges' relaxations, the points of both curves, and the searches for lower electronic states (168 atoms): 825 s on 32 vCPUs (AMD EPYC).", "r²SCAN relaxation of the perfect supercell, and band edges in the primitive cell, in our DFT code (168 atoms): 18 s on 32 vCPUs (AMD EPYC)."]}